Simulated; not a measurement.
{"material": "amorphous SiO₂/largely crystalline HfO₂ with an oxide layer of 75% Sc and 25% Nb", "family": "dipole layers between amorphous silica and largely crystalline hafnia", "design": {"dopant": "Sc", "codopant": "Nb", "share": 25}, "added_cations_1e14_per_cm2": {"Nb": 1.81, "Sc": 5.44}, "method": "Learned potentials made this structure. NEP89 quenched the two films, and PET-MAD relaxed them, and then, with every mass set to 25 u, melted the middle of the stack at 5000 K, held it at 3200 K for 4.5 ps, cooled it to 1400 K in 9 ps and then to 100 K, and relaxed it. r²SCAN at 500 eV (PAW, Γ point, dipole correction) then relaxed it for up to 12 steps, towards 0.12 eV/Å. Atoms tagged 0 stayed where the potentials put them, and those tagged 2 moved as one body. The undoped stacks' and crystalline oxides' values were calculated beforehand in the DFT code, with the same PAW files. A threshold shift is the vacuum step of a blank, which is the same stack with a layer of HfO₂, less this stack's.", "check_against_measurements": "This method missed its check: for six elements, differences between mean shifts were 0.32 V off, where 0.25 was allowed and predicting no change gives 0.44. That supports a large change's direction, and not its size. The other quantities are unchecked. No measured shift was compared for Nb. Measured with Sc alone, in other stacks: −0.05 V for a whole film of its oxide, with fixed charge taken out (Adachi et al., ECS Transactions 11(4), 157, 2007).", "limits": "There is no silicon channel, gate metal or fixed charge, and the layer was put at the interface by hand. The potentials have no explicit long-range electrostatics. PET-MAD's energies favour large dipoles more than r²SCAN's do, so it probably exaggerates differences between layers. The slab's free faces can set its gap. The melt's height is fixed by an assumed volume for each oxide, which the added thickness mostly repeats.", "note": "This is one small glass. Its step scatters from glass to glass by 0.6 to 1.2 V, depending on the layer, so only the mean of many is a prediction. A state's shares are as the DFT code divides it among the atoms, and another division would give other shares.", "zero_of_the_shifts": "The blank only adds HfO₂ to HfO₂, which should shift nothing, yet its vacuum step lies 0.26 ± 0.05 V from that of the stack with no layer, for an unknown cause. So the zero of these shifts is unsure by about that much, and those from the blank were mostly more negative than the measured ones. This layer's mean shift is negative from the blank and positive from the stack with no layer, so the calculation doesn't show which way it moves a threshold.", "threshold_shift_of_all_cells_V": {"mean": -0.209, "standard_error": 0.058, "cells": 128, "mean_from_the_stack_with_no_layer": 0.055}, "r2SCAN": {"vacuum_step_hafnia_less_silica_eV": -2.081, "slab_gap_eV": 3.871, "highest_filled_state_shares": {"O": 0.95, "Si": 0.0, "Hf": 0.04, "Nb": 0.01, "Sc": 0.01}, "lowest_empty_state_shares": {"O": 0.39, "Si": 0.0, "Hf": 0.47, "Nb": 0.13, "Sc": 0.02}, "threshold_shift_V": 0.257, "largest_force_left_eV_per_angstrom": 0.16, "dopants": {"Nb": {"effective_coordination_number": 4.64, "oxygen_bond_angstrom": 1.925, "share_of_its_oxygens_on_Si": 0.2, "share_of_its_oxygens_on_Hf": 0.3}, "Sc": {"effective_coordination_number": 4.61, "oxygen_bond_angstrom": 2.052, "share_of_its_oxygens_on_Si": 0.5, "share_of_its_oxygens_on_Hf": 0.46}}, "Si_O_Si_bridges": 40, "oxygens_on_one_Si": 16, "O_O_bonds": 0}, "structure_from_the_learned_potentials": {"cell_angstrom": [10.5, 10.5, 29.0], "elements": "O Si O O O O O O Si Si O O O Si O O O Si O O Si O O O Si Si O Si Si Si Si O O O O O O Si Si O Si O Si O O O O O Si Si O O O Si O O O Si O O Si O Si O O Si Si O O O O O Hf O O O Hf O O O O O O O O O Hf O Hf O O O O O O O Hf O O O O O Hf O Hf O O O Hf O Hf Hf Hf O O O Hf O Hf Hf O O O Hf Hf O Hf O Hf O O Hf O O O Hf O Hf Hf Hf O Hf O O O O O Nb O O O O Nb O O Sc O Sc Sc Sc O O O Sc Sc O", "tags": "1100001100011111010100011011000110001000100101011100010010010101011010002121112222112222121221221112211112122222121211112112212221221111121221111111111111111111111111", "positions_angstrom": [[9.984, 5.139, 12.288], [1.982, 1.815, 9.629], [7.84, 9.416, 5.689], [8.157, 5.403, 7.479], [1.144, 0.239, 5.936], [3.814, 4.537, 5.677], [7.134, 0.737, 9.479], [2.464, 3.284, 10.026], [5.002, 1.686, 6.212], [2.759, 5.348, 6.639], [5.724, 2.92, 5.466], [2.621, 4.524, 12.575], [5.245, 10.285, 10.76], [4.35, 1.127, 10.929], [7.77, 3.882, 11.543], [6.724, 8.435, 10.378], [7.448, 3.324, 8.987], [8.651, 5.216, 11.349], [1.737, 1.59, 8.058], [3.83, 1.772, 12.3], [8.158, 5.497, 5.851], [0.932, 2.723, 5.738], [3.029, 6.828, 6.058], [9.186, 5.111, 9.82], [10.041, 0.334, 10.451], [9.995, 9.21, 8.742], [10.059, 9.113, 10.372], [7.999, 3.962, 15.542], [6.322, 9.556, 6.255], [4.019, 7.942, 6.674], [8.679, 4.283, 8.529], [7.822, 6.549, 11.721], [7.062, 8.823, 13.051], [1.177, 5.092, 6.538], [6.14, 9.698, 7.873], [0.122, 8.522, 5.693], [8.856, 2.574, 15.661], [4.744, 5.787, 8.536], [5.435, 4.437, 5.92], [9.903, 0.354, 8.791], [6.676, 7.688, 11.912], [5.652, 0.36, 5.595], [0.051, 3.935, 6.316], [5.325, 6.932, 12.566], [9.838, 3.474, 7.711], [5.091, 5.504, 10.043], [8.956, 8.503, 7.729], [3.168, 0.747, 9.923], [8.837, 0.987, 16.1], [6.383, 2.123, 9.049], [4.578, 7.365, 8.11], [5.369, 8.294, 5.842], [9.338, 4.465, 5.362], [6.808, 3.427, 12.753], [8.583, 6.984, 5.451], [2.973, 9.179, 6.583], [0.788, 1.342, 10.633], [1.333, 9.26, 6.54], [5.412, 1.902, 7.757], [8.804, 5.35, 15.835], [9.041, 8.372, 6.107], [5.26, 2.404, 10.249], [1.845, 1.586, 6.438], [6.65, 1.851, 12.958], [5.596, 4.886, 7.482], [4.887, 6.518, 14.131], [6.291, 9.804, 9.549], [3.397, 1.702, 6.029], [9.047, 0.66, 11.64], [3.217, 5.222, 8.222], [0.969, 8.95, 8.097], [6.674, 5.241, 5.222], [6.561, 7.778, 23.352], [0.056, 0.744, 18.752], [0.017, 6.039, 23.725], [10.008, 7.757, 18.085], [1.784, 0.919, 19.702], [8.071, 0.853, 17.534], [2.459, 9.536, 23.773], [5.264, 9.527, 23.722], [2.778, 4.28, 21.949], [0.058, 4.291, 21.762], [6.806, 2.065, 19.835], [9.358, 2.586, 20.221], [2.46, 6.03, 23.766], [8.033, 0.781, 21.961], [6.559, 0.779, 23.349], [7.705, 9.532, 23.778], [6.792, 4.256, 19.819], [0.064, 0.782, 21.765], [1.415, 7.329, 12.775], [0.01, 2.543, 23.716], [2.783, 0.78, 21.957], [9.392, 6.282, 20.145], [5.314, 7.772, 21.764], [8.036, 7.785, 21.968], [0.647, 7.495, 19.798], [1.431, 3.025, 19.476], [6.444, 9.404, 19.305], [5.307, 4.277, 21.756], [2.453, 2.535, 23.767], [3.884, 2.229, 15.411], [8.662, 0.887, 19.403], [9.001, 9.444, 20.106], [3.776, 0.388, 16.255], [0.066, 7.796, 21.773], [8.322, 4.346, 18.736], [8.03, 4.286, 21.956], [3.898, 6.03, 22.239], [7.701, 2.532, 23.767], [9.148, 6.035, 22.252], [1.31, 4.284, 23.345], [10.262, 4.354, 19.433], [5.313, 0.774, 21.761], [1.504, 5.7, 19.749], [5.263, 6.023, 23.717], [4.938, 7.781, 19.536], [5.308, 4.024, 12.529], [8.019, 7.945, 19.03], [6.906, 8.759, 15.424], [5.258, 2.53, 23.714], [4.428, 5.029, 14.848], [6.67, 3.83, 16.442], [1.316, 7.785, 23.355], [1.31, 0.784, 23.35], [3.971, 6.061, 20.185], [3.899, 9.531, 22.244], [7.706, 6.028, 23.776], [9.143, 2.536, 22.242], [0.226, 5.079, 17.62], [0.015, 9.543, 23.736], [3.894, 2.531, 22.238], [3.746, 2.22, 20.11], [5.15, 4.053, 18.795], [6.647, 6.548, 19.565], [4.857, 3.398, 16.869], [7.654, 8.173, 17.12], [6.556, 4.28, 23.344], [5.295, 0.754, 19.554], [9.152, 9.536, 22.256], [2.784, 7.783, 21.96], [3.071, 4.312, 19.432], [4.04, 9.65, 20.141], [1.45, 9.256, 19.519], [4.311, 7.481, 17.743], [2.214, 9.876, 15.555], [5.291, 9.766, 15.762], [10.223, 6.476, 16.43], [7.483, 4.143, 14.027], [2.568, 0.482, 17.921], [1.62, 7.454, 16.673], [8.001, 0.08, 14.973], [1.124, 5.597, 13.083], [10.282, 0.323, 16.16], [4.972, 1.495, 17.671], [1.615, 8.19, 14.698], [3.18, 4.523, 17.415], [3.984, 4.124, 10.879], [3.852, 3.273, 13.672], [0.902, 9.754, 17.324], [6.141, 6.999, 15.011], [1.008, 5.577, 14.924], [3.521, 7.313, 14.607], [3.294, 6.394, 16.515], [7.731, 0.263, 12.951], [10.126, 7.89, 15.154]]}, "structure_after_r2SCAN": {"cell_angstrom": [10.5, 10.5, 29.0], "elements": "O Si O O O O O O Si Si O O O Si O O O Si O O Si O O O Si Si O Si Si Si Si O O O O O O Si Si O Si O Si O O O O O Si Si O O O Si O O O Si O O Si O Si O O Si Si O O O O O Hf O O O Hf O O O O O O O O O Hf O Hf O O O O O O O Hf O O O O O Hf O Hf O O O Hf O Hf Hf Hf O O O Hf O Hf Hf O O O Hf Hf O Hf O Hf O O Hf O O O Hf O Hf Hf Hf O Hf O O O O O Nb O O O O Nb O O Sc O Sc Sc Sc O O O Sc Sc O", "tags": "1100001100011111010100011011000110001000100101011100010010010101011010002121112222112222121221221112211112122222121211112112212221221111121221111111111111111111111111", "positions_angstrom": [[10.282, 5.228, 12.232], [2.075, 1.764, 9.614], [7.84, 9.416, 5.689], [8.157, 5.403, 7.479], [1.144, 0.239, 5.936], [3.814, 4.537, 5.677], [7.202, 0.723, 9.432], [2.574, 3.219, 10.026], [5.002, 1.686, 6.212], [2.759, 5.348, 6.639], [5.724, 2.92, 5.466], [2.875, 4.54, 12.555], [5.35, 10.246, 10.762], [4.439, 1.085, 10.898], [8.059, 3.868, 11.543], [6.906, 8.456, 10.366], [7.448, 3.324, 8.987], [8.926, 5.219, 11.33], [1.737, 1.59, 8.058], [3.97, 1.717, 12.29], [8.158, 5.497, 5.851], [0.932, 2.723, 5.738], [3.029, 6.828, 6.058], [9.314, 5.104, 9.764], [10.108, 0.334, 10.428], [9.995, 9.21, 8.742], [10.075, 9.122, 10.377], [8.475, 4.088, 15.364], [6.322, 9.556, 6.255], [4.019, 7.942, 6.674], [8.679, 4.283, 8.529], [8.097, 6.562, 11.668], [7.407, 8.812, 13.02], [1.177, 5.092, 6.538], [6.14, 9.698, 7.873], [0.122, 8.522, 5.693], [9.308, 2.666, 15.31], [4.744, 5.787, 8.536], [5.435, 4.437, 5.92], [9.903, 0.354, 8.791], [6.957, 7.685, 11.875], [5.652, 0.36, 5.595], [0.051, 3.935, 6.316], [5.648, 6.936, 12.576], [9.838, 3.474, 7.711], [5.131, 5.53, 10.033], [8.956, 8.503, 7.729], [3.279, 0.7, 9.869], [9.372, 1.097, 15.816], [6.424, 2.096, 9.015], [4.578, 7.365, 8.11], [5.369, 8.294, 5.842], [9.338, 4.465, 5.362], [7.042, 3.52, 12.741], [8.583, 6.984, 5.451], [2.973, 9.179, 6.583], [0.922, 1.237, 10.636], [1.333, 9.26, 6.54], [5.412, 1.902, 7.757], [9.362, 5.421, 15.604], [9.041, 8.372, 6.107], [5.343, 2.358, 10.242], [1.845, 1.586, 6.438], [6.843, 1.972, 13.107], [5.596, 4.886, 7.482], [5.28, 6.516, 14.154], [6.381, 9.788, 9.533], [3.397, 1.702, 6.029], [9.096, 0.777, 11.561], [3.217, 5.222, 8.222], [0.969, 8.95, 8.097], [6.674, 5.241, 5.222], [7.248, 7.993, 23.114], [0.722, 0.962, 18.482], [0.704, 6.255, 23.487], [10.586, 8.25, 17.981], [2.428, 1.106, 19.495], [8.711, 0.979, 17.306], [3.146, 9.751, 23.535], [5.951, 9.742, 23.484], [3.464, 4.496, 21.711], [0.745, 4.506, 21.524], [7.467, 2.263, 19.576], [10.036, 2.817, 19.984], [3.146, 6.245, 23.528], [8.72, 0.996, 21.723], [7.246, 0.994, 23.111], [8.392, 9.747, 23.54], [7.411, 4.479, 19.533], [0.751, 0.998, 21.527], [1.874, 7.401, 12.586], [0.696, 2.758, 23.478], [3.47, 0.996, 21.719], [10.043, 6.537, 19.908], [6.001, 7.988, 21.526], [8.723, 8.001, 21.73], [1.308, 7.734, 19.546], [2.059, 3.245, 19.255], [7.055, 9.445, 18.848], [5.994, 4.492, 21.518], [3.14, 2.75, 23.529], [4.429, 2.286, 15.284], [9.353, 1.131, 19.156], [9.544, 9.719, 19.912], [4.43, 0.449, 16.093], [0.753, 8.012, 21.535], [8.995, 4.56, 18.516], [8.717, 4.502, 21.718], [4.584, 6.245, 22.001], [8.387, 2.747, 23.529], [9.835, 6.251, 22.014], [1.996, 4.499, 23.107], [10.929, 4.615, 19.178], [6.0, 0.989, 21.523], [2.187, 5.932, 19.545], [5.949, 6.238, 23.479], [5.523, 7.945, 19.255], [5.534, 4.04, 12.41], [8.642, 8.135, 18.853], [7.508, 8.696, 15.242], [5.945, 2.746, 23.476], [4.892, 5.002, 14.819], [7.27, 3.917, 16.413], [2.002, 8.001, 23.117], [1.997, 1.0, 23.112], [4.662, 6.229, 19.984], [4.586, 9.746, 22.006], [8.392, 6.244, 23.538], [9.83, 2.751, 22.004], [0.817, 5.612, 17.441], [0.702, 9.759, 23.498], [4.581, 2.746, 22.0], [4.4, 2.392, 19.872], [5.738, 4.241, 18.554], [7.265, 6.702, 19.308], [5.382, 3.609, 16.616], [8.538, 7.845, 16.798], [7.242, 4.495, 23.106], [5.949, 0.976, 19.289], [9.839, 9.751, 22.018], [3.471, 7.998, 21.722], [3.722, 4.493, 19.264], [4.757, 9.843, 19.901], [2.1, 9.516, 19.482], [4.541, 7.572, 17.624], [2.86, 10.035, 15.293], [5.966, 9.758, 15.709], [10.423, 6.893, 16.287], [7.709, 4.343, 13.957], [3.204, 0.594, 17.718], [1.915, 7.883, 16.459], [8.5, 0.105, 14.798], [1.448, 5.717, 13.013], [10.844, 0.479, 15.835], [5.588, 1.658, 17.449], [2.09, 8.372, 14.45], [3.663, 4.616, 17.268], [4.104, 4.091, 10.841], [4.13, 3.252, 13.59], [1.495, 9.996, 17.061], [6.561, 7.017, 14.987], [1.507, 5.861, 14.834], [3.916, 7.314, 14.6], [3.372, 6.485, 16.451], [7.849, 0.346, 12.892], [10.506, 8.036, 14.81]]}, "run_times": ["melt and quench of 2 cells with the learned potential PET-MAD, 64 runs (166 atoms): 2,977 to 4,756 s each on 4 vCPUs (AMD EPYC, Intel Xeon).", "r²SCAN relaxation, 128 runs (166 atoms): 106 to 1,069 s each on 16 vCPUs (AMD EPYC, Intel Xeon).", "HSE06 single point, 4 runs (166 atoms): 467 to 502 s each on 16 vCPUs (AMD EPYC)."]}